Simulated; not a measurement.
{"formula": "Hf2SnC", "space_group": "P6_3/mmc", "property": "phonon spectrum", "method": {"name": "harmonic phonons by finite displacements in r²SCAN", "program": "The DFT code for the forces and phonopy 4.13 for the interpolation, with our own scripts for the force constants and sums", "known_error": "In our tests on crystals that r²SCAN makes metals without moments, the entropy at 298 K was typically 2% from the measured one and at worst 13% too low (13 crystals), the highest optical frequency at Γ, without any longitudinal shift, typically 4% and at worst 14% (14), and the zone's boundary wasn't tested."}, "notes": ["The force constants are from frozen waves at 8 distinct wavevectors, on a superlattice that is at least 13 Å across.", "The electrons are smeared by 0.15 eV, which weakens any anomaly that comes from the Fermi surface.", "The sums over the modes are given whether or not the crystal survives to each temperature, and leave out anharmonicity, thermal expansion and the electrons' part.", "The k-points can move a metal's low modes far: in our tests a denser mesh raised one by half in one metal, and made a large imaginary one real in another.", "An instability that the Fermi surface causes between the calculated wavevectors could be missed, as could a weak one to a uniform strain.", "The Debye temperature is that of a Debye spectrum with the same mean frequency, and can lie far from the usual one, which rests on the sound waves.", "The dispersion's lines are in the reciprocal axes of the conventional cell, and run from Γ up to the wave that doubles the primitive cell. A point with * is interpolated, which is least sure for the lowest branches, and can make a real mode imaginary.", "The values leave out spin–orbit coupling."], "values": {"has_imaginary_modes": false, "highest_frequency_cm-1": 606, "optical_frequencies_at_gamma_cm-1": [53, 53, 70, 70, 84, 84, 90, 128, 128, 131, 132, 132, 178, 180, 200, 505, 521, 583, 583, 583, 583], "frequencies_at_zone_boundary_cm-1": {"A": [33, 33, 33, 33, 55, 55, 80, 80, 80, 80, 129, 129, 129, 129, 154, 154, 194, 194, 515, 515, 582, 582, 582, 582], "M": [80, 82, 114, 119, 122, 125, 129, 137, 138, 142, 146, 147, 159, 172, 177, 182, 183, 194, 520, 521, 590, 592, 597, 600], "L": [81, 81, 115, 115, 126, 126, 129, 129, 138, 138, 150, 150, 164, 164, 178, 178, 190, 190, 520, 520, 590, 590, 599, 599]}, "dispersion_cm-1": {"(ζ, 0, 0)": {"ζ = 0": [0, 0, 0, 53, 53, 70, 70, 84, 84, 90, 128, 128, 131, 132, 132, 178, 180, 200, 505, 521, 583, 583, 583, 583], "ζ = 1/8*": [36, 45, 60, 66, 68, 70, 73, 87, 97, 104, 131, 132, 133, 137, 137, 177, 181, 200, 514, 525, 578, 578, 585, 585], "ζ = 1/4": [63, 72, 75, 85, 95, 101, 103, 106, 119, 132, 135, 135, 136, 154, 154, 178, 183, 195, 527, 529, 576, 576, 589, 590], "ζ = 3/8*": [77, 78, 99, 114, 116, 120, 120, 126, 137, 138, 140, 141, 152, 170, 171, 183, 183, 190, 525, 525, 588, 590, 591, 591], "ζ = 1/2": [80, 82, 114, 119, 122, 125, 129, 137, 138, 142, 146, 147, 159, 172, 177, 182, 183, 194, 520, 521, 590, 592, 597, 600]}, "(ζ, ζ, 0)": {"ζ = 0": [0, 0, 0, 53, 53, 70, 70, 84, 84, 90, 128, 128, 131, 132, 132, 178, 180, 200, 505, 521, 583, 583, 583, 583], "ζ = 1/6*": [68, 77, 82, 95, 105, 108, 109, 112, 125, 133, 137, 140, 143, 155, 160, 180, 184, 192, 528, 529, 579, 580, 591, 592], "ζ = 1/4": [84, 90, 105, 113, 123, 125, 128, 132, 138, 142, 144, 158, 166, 167, 175, 179, 184, 185, 522, 528, 597, 598, 598, 599], "ζ = 1/3*": [101, 101, 102, 107, 126, 126, 142, 142, 144, 144, 156, 156, 173, 173, 177, 179, 180, 180, 519, 528, 604, 604, 605, 605], "ζ = 1/2": [80, 82, 114, 119, 122, 125, 129, 137, 138, 142, 146, 147, 159, 172, 177, 182, 183, 194, 520, 521, 590, 592, 597, 600]}, "(0, 0, ζ)": {"ζ = 0": [0, 0, 0, 53, 53, 70, 70, 84, 84, 90, 128, 128, 131, 132, 132, 178, 180, 200, 505, 521, 583, 583, 583, 583], "ζ = 1/8*": [9, 9, 14, 51, 51, 71, 71, 84, 84, 87, 128, 128, 131, 131, 133, 174, 184, 200, 506, 521, 583, 583, 583, 583], "ζ = 1/4*": [17, 17, 27, 46, 46, 74, 74, 78, 83, 83, 128, 128, 131, 131, 139, 168, 188, 199, 508, 520, 582, 582, 583, 583], "ζ = 3/8*": [25, 25, 40, 40, 41, 67, 77, 77, 82, 82, 128, 128, 130, 130, 146, 161, 191, 197, 512, 518, 582, 582, 582, 582], "ζ = 1/2": [33, 33, 33, 33, 55, 55, 80, 80, 80, 80, 129, 129, 129, 129, 154, 154, 194, 194, 515, 515, 582, 582, 582, 582]}}, "density_of_states": {"bin_width_cm-1": 40, "percent_of_modes": [0, 7, 19, 29, 20, 0, 0, 0, 0, 0, 0, 0, 0, 8, 15, 2]}, "mean_frequency_cm-1": 241, "mean_frequency_by_element_cm-1": {"Hf": 142, "Sn": 119, "C": 562}, "debye_temperature_of_the_mean_frequency_K": 462, "widest_gap_cm-1": 305, "branch_groups": [{"branches": 18, "range_cm-1": [0, 200], "kinetic_energy_percent": {"Hf": 66, "Sn": 33}}, {"branches": 2, "range_cm-1": [505, 530], "kinetic_energy_percent": {"C": 98}}, {"branches": 4, "range_cm-1": [574, 606], "kinetic_energy_percent": {"C": 99}}], "zero_point_energy_meV_per_atom": 44.8, "vibrational_free_energy_meV_per_atom": {"50 K": 44, "100 K": 41, "200 K": 24, "298 K": -3, "600 K": -124, "1000 K": -343}, "vibrational_entropy_J_per_K_mol_atoms": {"50 K": 3.0, "100 K": 10.4, "200 K": 21.9, "298 K": 30.0, "600 K": 46.0, "1000 K": 58.4}, "isochoric_heat_capacity_J_per_K_mol_atoms": {"50 K": 6.9, "100 K": 14.0, "200 K": 19.1, "298 K": 21.5, "600 K": 23.9, "1000 K": 24.5}, "isochoric_specific_heat_at_298_K_J_per_g_K": 0.176, "mean_on_site_force_constant_N_per_m": {"Hf": 237, "Sn": 110, "C": 226}, "rms_displacement_along_one_axis_at_298_K_Å": {"Hf": 0.056, "Sn": 0.08, "C": 0.065}, "rms_displacement_along_one_axis_at_0_K_Å": {"Hf": 0.027, "Sn": 0.037, "C": 0.052}, "rms_displacement_by_axis_at_298_K_Å": {"Hf": {"c": 0.054, "perpendicular to c": 0.057}, "Sn": {"c": 0.059, "perpendicular to c": 0.089}, "C": {"c": 0.069, "perpendicular to c": 0.063}}}, "structure": {"cell": {"a": 3.329, "c": 14.432}, "sites": [["Hf", "4f", "1/3", "2/3", 0.585], ["Sn", "2c", "1/3", "2/3", 0.25], ["C", "2a", 0, 0, 0]], "relaxed_in": "r²SCAN", "starting_structure": "a calculated one from the Materials Project"}, "ground_state": {"method": "r²SCAN", "program": "dft", "energy_above_hull_meV_per_atom": 0, "magnetic_order": "none"}, "notes_on_the_results": {"notes": ["The zone's boundary is listed only where a wave doubles the cell. The softest mode there has 75% of its kinetic energy on Hf and 22% on Sn, and moves the atoms mostly perpendicular to c."]}, "run_times": {"this_property": ["r²SCAN single point (8 atoms, 1,024 k-points): 18 s on 4 vCPUs (AMD EPYC).", "r²SCAN single point, 32 runs: from 36 s (8 atoms, 1,024 k-points) to 7.4 min (32 atoms, 256 k-points) on 16 vCPUs, summing to 89 min.", "phonopy, phonon spectrum and thermal properties from given force constants (8 atoms): 2 s on 4 vCPUs (AMD EPYC).", "phonopy, phonon density of states from given force constants (8 atoms): 2 s on 4 vCPUs (AMD EPYC).", "phonopy, phonon dispersion from given force constants (8 atoms): 2 s on 4 vCPUs (AMD EPYC).", "Together these used 24 vCPU-hours."]}}